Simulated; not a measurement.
{"series": "GaN with n Y on cation sites, in a cell of 48 formula units, as a film at -2% strain", "what_changes": "the number n", "about": "These values are gathered from the members' own records, and the series may have further members that aren't given here. A pair of members is compared in the methods that have both. The methods disagree on it if two put it in opposite orders, each by more than any stated margin, and it's otherwise too close to tell if one is within that margin. Signs are counted likewise. A percentage is null where the mean size is within the margin. Agreement between methods doesn't show that they're right.", "quantities": [{"quantity": "the wurtzite phase's gap, in eV", "methods_and_checks": ["DFT, from structures that the learned potential PET-MAD proposed. Each semilocal functional has its own relaxations, and any other method is a single point on those of r²SCAN+rVV10. A film is a bulk cell, strained from its own composition's stress-free wurtzite phase. The gap counts a defect's level. The nearest checks against measurements follow. The HSE06 gap, against AlScN, AlBN, AlYN and ZnMgO films: 12% off on 13 values (mark 10%); the changes are 39% off; 7 of 8 go the right way. This missed our marks."], "members": [{"member": "n = 0 (Ga48N48)", "r²SCAN+rVV10": 2.44, "r²SCAN": 2.43, "PBEsol": 1.95, "LDA": 2.18, "HSE06": 3.35, "G₀W₀@r²SCAN": 3.72}, {"member": "n = 4 (Ga44Y4N48)", "r²SCAN+rVV10": 2.45, "r²SCAN": 2.45, "PBEsol": 1.98, "LDA": 2.2, "HSE06": 3.33}, {"member": "n = 8 (Ga40Y8N48)", "r²SCAN+rVV10": 2.37, "r²SCAN": 2.38, "PBEsol": 1.92, "LDA": 2.1, "HSE06": 3.27}, {"member": "n = 16 (Ga32Y16N48)", "r²SCAN+rVV10": 2.3, "r²SCAN": 2.32, "PBEsol": 1.88, "LDA": 2.02, "HSE06": 3.13}], "agreement": {"margin": 0.03, "all methods": {"on_each_member's_sign": {"agree": 4, "disagree": 0}, "on_each_pair's_order": {"agree": 4, "disagree": 0, "too_close_to_tell": 2}}, "r²SCAN against r²SCAN+rVV10": {"on_each_member's_sign": {"agree": 4, "disagree": 0}, "on_each_pair's_order": {"agree": 5, "disagree": 0, "too_close_to_tell": 1}, "mean_difference": 0.005, "mean_absolute_difference_as_percent_of_the_mean_size": 0.4, "mean_absolute_difference_in_changes_between_members_as_percent_of_their_mean_size": 19.2}, "PBEsol against r²SCAN+rVV10": {"on_each_member's_sign": {"agree": 4, "disagree": 0}, "on_each_pair's_order": {"agree": 4, "disagree": 0, "too_close_to_tell": 2}, "mean_difference": -0.458, "mean_absolute_difference_as_percent_of_the_mean_size": 19.1, "mean_absolute_difference_in_changes_between_members_as_percent_of_their_mean_size": 44.2}, "LDA against r²SCAN+rVV10": {"on_each_member's_sign": {"agree": 4, "disagree": 0}, "on_each_pair's_order": {"agree": 5, "disagree": 0, "too_close_to_tell": 1}, "mean_difference": -0.265, "mean_absolute_difference_as_percent_of_the_mean_size": 11.1, "mean_absolute_difference_in_changes_between_members_as_percent_of_their_mean_size": 19.2}, "HSE06 against r²SCAN+rVV10": {"on_each_member's_sign": {"agree": 4, "disagree": 0}, "on_each_pair's_order": {"agree": 5, "disagree": 0, "too_close_to_tell": 1}, "mean_difference": 0.88, "mean_absolute_difference_as_percent_of_the_mean_size": 36.8, "mean_absolute_difference_in_changes_between_members_as_percent_of_their_mean_size": 50.0}}}, {"quantity": "the barrier to uniform reversal by the layered hexagonal structure, in meV per formula unit", "methods_and_checks": ["DFT, from structures that the learned potential PET-MAD proposed. Each semilocal functional has its own relaxations, and any other method is a single point on those of r²SCAN+rVV10. A film is a bulk cell, strained from its own composition's stress-free wurtzite phase. A barrier is its top over the starting state, so it leaves out the larger climb from any lower structure on the way. Barriers have no measured values. The nearest checks against measurements follow, for r²SCAN+rVV10. The steepest slope of a uniform reversal's energy against its polarisation, in stress-free cells, against alloy films' coercive fields: 4.0 times as large on 9 values (mark 50%). This missed our marks. In clamped AlScN it's 6 times. Films switch by nuclei and moving walls. That slope's relative changes, against those of coercive fields: the changes are 39% off; 12 of 14 go the right way. This met our marks."], "members": [{"member": "n = 0 (Ga48N48)", "r²SCAN+rVV10": 705.4, "r²SCAN": 683.9, "PBEsol": 672.4, "LDA": 710.8, "HSE06": 693.9, "RPA@r²SCAN": 721.7}, {"member": "n = 4 (Ga44Y4N48)", "r²SCAN+rVV10": 594.6, "r²SCAN": 572.6, "PBEsol": 560.9, "LDA": 593.8, "HSE06": 579.3}, {"member": "n = 8 (Ga40Y8N48)", "r²SCAN+rVV10": 528.7, "r²SCAN": 505.9, "PBEsol": 498.4, "LDA": 527.3, "HSE06": 514.3}, {"member": "n = 16 (Ga32Y16N48)", "r²SCAN+rVV10": 404.3, "r²SCAN": 389.9, "PBEsol": 382.1, "LDA": 403.9, "HSE06": 395.0}], "agreement": {"margin": 2.0, "all methods": {"on_each_member's_sign": {"agree": 4, "disagree": 0}, "on_each_pair's_order": {"agree": 6, "disagree": 0}}, "r²SCAN against r²SCAN+rVV10": {"on_each_member's_sign": {"agree": 4, "disagree": 0}, "on_each_pair's_order": {"agree": 6, "disagree": 0}, "mean_difference": -20.2, "mean_absolute_difference_as_percent_of_the_mean_size": 3.6, "mean_absolute_difference_in_changes_between_members_as_percent_of_their_mean_size": 2.7}, "PBEsol against r²SCAN+rVV10": {"on_each_member's_sign": {"agree": 4, "disagree": 0}, "on_each_pair's_order": {"agree": 6, "disagree": 0}, "mean_difference": -29.8, "mean_absolute_difference_as_percent_of_the_mean_size": 5.3, "mean_absolute_difference_in_changes_between_members_as_percent_of_their_mean_size": 3.8}, "LDA against r²SCAN+rVV10": {"on_each_member's_sign": {"agree": 4, "disagree": 0}, "on_each_pair's_order": {"agree": 6, "disagree": 0}, "mean_difference": 0.7, "mean_absolute_difference_as_percent_of_the_mean_size": 0.4, "mean_absolute_difference_in_changes_between_members_as_percent_of_their_mean_size": 2.1}, "HSE06 against r²SCAN+rVV10": {"on_each_member's_sign": {"agree": 4, "disagree": 0}, "on_each_pair's_order": {"agree": 6, "disagree": 0}, "mean_difference": -12.6, "mean_absolute_difference_as_percent_of_the_mean_size": 2.3, "mean_absolute_difference_in_changes_between_members_as_percent_of_their_mean_size": 2.2}}}, {"quantity": "the barrier on the lowest free path found, in meV per formula unit", "methods_and_checks": ["DFT, from structures that the learned potential PET-MAD proposed. Each semilocal functional has its own relaxations, and any other method is a single point on those of r²SCAN+rVV10. A film is a bulk cell, strained from its own composition's stress-free wurtzite phase. A barrier is its top over the starting state, so it leaves out the larger climb from any lower structure on the way. On a free path the rows of atoms needn't reverse in step, so its barrier depends on the cell's size. The main method is r²SCAN+rVV10. The other methods have only the saddle that is highest in the main one. Barriers have no measured values. The nearest checks against measurements follow, for r²SCAN+rVV10. The steepest slope of a uniform reversal's energy against its polarisation, in stress-free cells, against alloy films' coercive fields: 4.0 times as large on 9 values (mark 50%). This missed our marks. In clamped AlScN it's 6 times. Films switch by nuclei and moving walls. That slope's relative changes, against those of coercive fields: the changes are 39% off; 12 of 14 go the right way. This met our marks."], "members": [{"member": "n = 0 (Ga48N48)", "r²SCAN+rVV10": 141.5, "r²SCAN": 133.8, "PBEsol": 132.8, "LDA": 142.3, "HSE06": 131.4}, {"member": "n = 4 (Ga44Y4N48)", "r²SCAN+rVV10": 107.7, "r²SCAN": 100.4, "PBEsol": 101.1, "LDA": 109.1, "HSE06": 97.1}, {"member": "n = 8 (Ga40Y8N48)", "r²SCAN+rVV10": 97.0, "r²SCAN": 90.7, "PBEsol": 91.3, "LDA": 98.1, "HSE06": 88.0}, {"member": "n = 16 (Ga32Y16N48)", "r²SCAN+rVV10": 54.0, "r²SCAN": 45.6, "PBEsol": 50.3, "LDA": 57.0, "HSE06": 41.1}], "agreement": {"margin": 2.0, "all methods": {"on_each_member's_sign": {"agree": 4, "disagree": 0}, "on_each_pair's_order": {"agree": 6, "disagree": 0}}, "r²SCAN against r²SCAN+rVV10": {"on_each_member's_sign": {"agree": 4, "disagree": 0}, "on_each_pair's_order": {"agree": 6, "disagree": 0}, "mean_difference": -7.42, "mean_absolute_difference_as_percent_of_the_mean_size": 7.4, "mean_absolute_difference_in_changes_between_members_as_percent_of_their_mean_size": 2.5}, "PBEsol against r²SCAN+rVV10": {"on_each_member's_sign": {"agree": 4, "disagree": 0}, "on_each_pair's_order": {"agree": 6, "disagree": 0}, "mean_difference": -6.18, "mean_absolute_difference_as_percent_of_the_mean_size": 6.2, "mean_absolute_difference_in_changes_between_members_as_percent_of_their_mean_size": 5.8}, "LDA against r²SCAN+rVV10": {"on_each_member's_sign": {"agree": 4, "disagree": 0}, "on_each_pair's_order": {"agree": 6, "disagree": 0}, "mean_difference": 1.57, "mean_absolute_difference_as_percent_of_the_mean_size": 1.6, "mean_absolute_difference_in_changes_between_members_as_percent_of_their_mean_size": 2.5}, "HSE06 against r²SCAN+rVV10": {"on_each_member's_sign": {"agree": 4, "disagree": 0}, "on_each_pair's_order": {"agree": 6, "disagree": 0}, "mean_difference": -10.7, "mean_absolute_difference_as_percent_of_the_mean_size": 10.6, "mean_absolute_difference_in_changes_between_members_as_percent_of_their_mean_size": 4.5}}}, {"quantity": "the polarisation that reverses by the layered hexagonal structure, in μC/cm²", "methods_and_checks": ["DFT, from structures that the learned potential PET-MAD proposed. Each semilocal functional has its own relaxations, and any other method is a single point on those of r²SCAN+rVV10. A film is a bulk cell, strained from its own composition's stress-free wurtzite phase. The nearest checks against measurements follow, for r²SCAN+rVV10. The polarisation, against the remanent one of AlScN, AlBN, AlYN, AlGdN, GaScN and ZnMgO films: 7% off on 15 values (mark 10%); the changes are 37% off; 6 of 6 go the right way. This met our marks."], "members": [{"member": "n = 0 (Ga48N48)", "r²SCAN+rVV10": 142.6, "r²SCAN": 142.0, "PBEsol": 141.9, "LDA": 145.2}, {"member": "n = 4 (Ga44Y4N48)", "r²SCAN+rVV10": 136.2, "r²SCAN": 135.4, "PBEsol": 135.9, "LDA": 138.8}, {"member": "n = 8 (Ga40Y8N48)", "r²SCAN+rVV10": 130.3, "r²SCAN": 129.5, "PBEsol": 130.0, "LDA": 132.7}, {"member": "n = 16 (Ga32Y16N48)", "r²SCAN+rVV10": 116.9, "r²SCAN": 116.5, "PBEsol": 116.9, "LDA": 119.2}], "agreement": {"margin": 0.3, "all methods": {"on_each_member's_sign": {"agree": 4, "disagree": 0}, "on_each_pair's_order": {"agree": 6, "disagree": 0}}, "r²SCAN against r²SCAN+rVV10": {"on_each_member's_sign": {"agree": 4, "disagree": 0}, "on_each_pair's_order": {"agree": 6, "disagree": 0}, "mean_difference": -0.65, "mean_absolute_difference_as_percent_of_the_mean_size": 0.5, "mean_absolute_difference_in_changes_between_members_as_percent_of_their_mean_size": 1.7}, "PBEsol against r²SCAN+rVV10": {"on_each_member's_sign": {"agree": 4, "disagree": 0}, "on_each_pair's_order": {"agree": 6, "disagree": 0}, "mean_difference": -0.325, "mean_absolute_difference_as_percent_of_the_mean_size": 0.2, "mean_absolute_difference_in_changes_between_members_as_percent_of_their_mean_size": 2.5}, "LDA against r²SCAN+rVV10": {"on_each_member's_sign": {"agree": 4, "disagree": 0}, "on_each_pair's_order": {"agree": 6, "disagree": 0}, "mean_difference": 2.47, "mean_absolute_difference_as_percent_of_the_mean_size": 1.9, "mean_absolute_difference_in_changes_between_members_as_percent_of_their_mean_size": 1.3}}}]}